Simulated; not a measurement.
{"material": "monolayer h-BN on Ir(100)", "family": "monolayer boron nitride on conductors", "design": {"channel": "h-BN", "contact": "Ir", "face": "(100)"}, "system": "monolayer h-BN on Ir(100)", "channel": "h-BN", "contact": "Ir", "contact_structure": "fcc", "contact_face": "(100)", "method": "One unstrained sheet on a slab of the contact, relaxed in r²SCAN+rVV10 by our DFT code, with 0.1 eV of Gaussian smearing, from a structure that the learned potential PET-MAD had chosen and relaxed. The free sheet's HSE06 band edges, with spin–orbit shifts from r²SCAN in VASP, are placed by the electrostatic potential at the sheet's innermost atoms. The values are the cells' weighted mean.", "check_against_measurements": {"summary": "Against published spectra on nine clean conductors (graphite, and faces of Cu, Ni, Pt, Ir, Rh and Ru, such as those of Fernandez et al.), the hole barriers were all too low, by 0.49 eV on average. The change from one contact to another was 0.40 eV off (root mean square), against 0.93 for predicting no change, or 0.39 against 0.52 without Ni. Rh counts at the upper of its two bands, and Ru at an upper band that was read by eye from a figure of Brugger et al. (2008). With the value that they state, the change is 1.14 eV off, against 1.44. A tenth measured contact gave no result. The other properties, the metallic compounds and the layered conductors but graphite weren't compared. These figures are from single relaxations, with no second start close to the contact.", "properties": {"hole barrier": {"bar": "missed, with an error in a change of 1.14 eV if Ru counts at its source's own value, against a bar of 0.40 and 1.44 for predicting no change, though the least resolved change rests on the 0.40 eV that its upper band gives", "least_change_taken_as_resolved": "0.4 eV"}}}, "known_limit": "A grown sheet's large moiré, with its tightly and loosely bound regions, isn't represented. Free h-BN's calculated conduction edge lies at Γ and near the vacuum level, so it is probably a diffuse state outside the sheet, which a contact would move. It was shifted rigidly all the same. The barrier to the sheet's own band at K is about 0.5 eV higher.", "limits": "This is an ideal, clean and static contact to an undoped sheet, unlike a metal that is evaporated straight onto one. The free sheet's edges are moved rigidly, which leaves out the contact's screening of the gap and the mixing of their states. Barriers read from transistors can be far lower. Only pure Fe, Co and Ni have spin, and no charge density wave is looked for, though a contact's free top layer can relax into one. The sheet can shift one thin slab's work function by up to about 0.3 eV.", "definitions": "The electron barrier is the sheet's conduction edge less the Fermi level, and the hole barrier the Fermi level less its valence edge. The spacing is between the two facing planes of atoms. The work of separation parts the two without letting either relax.", "free_sheet": {"structure": "honeycomb", "lattice_A": [2.499, 2.499], "ionisation_energy_eV": 6.576, "electron_affinity_eV": 0.955}, "values": {"electron_barrier_eV": 3.705, "hole_barrier_eV": 1.916, "work_function_of_slab_underside_eV": 5.739, "vacuum_level_change_on_adding_sheet_eV": -0.952, "rigid_work_of_separation_J_per_m2": 0.486, "spacing_between_outer_planes_A": 3.311}, "cells": [{"contact_thickness": "5 planes", "contact_strains": [0.0226, -0.0099], "area_A2": 119.02, "weight": 0.5, "values": {"electron_barrier_eV": 3.718, "hole_barrier_eV": 1.903, "work_function_of_slab_underside_eV": 5.739, "vacuum_level_change_on_adding_sheet_eV": -0.942, "rigid_work_of_separation_J_per_m2": 0.485, "spacing_between_outer_planes_A": 3.314}, "largest_force_eV_per_A": 0.011, "structure_from_learned_potential": {"cell_A": [[-7.498, -4.329, 0.0], [4.999, -12.987, 0.0], [0.0, 0.0, 25.158]], "symbols": ["B", "N", "B", "N", "B", "N", "B", "N", "B", "N", "B", "N", "B", "N", "B", "N", "B", "N", "B", "N", "B", "N", "B", "N", "B", "N", "B", "N", "B", "N", "B", "N", "B", "N", "B", "N", "B", "N", "B", "N", "B", "N", "B", "N", "Ir", "Ir", "Ir", "Ir", "Ir", "Ir", "Ir", "Ir", "Ir", "Ir", "Ir", "Ir", "Ir", "Ir", "Ir", "Ir", "Ir", "Ir", "Ir", "Ir", "Ir", "Ir", "Ir", "Ir", "Ir", "Ir", "Ir", "Ir", "Ir", "Ir", "Ir", "Ir", "Ir", "Ir", "Ir", "Ir", "Ir", "Ir", "Ir", "Ir", "Ir", "Ir", "Ir", "Ir", "Ir", "Ir", "Ir", "Ir", "Ir", "Ir", "Ir", "Ir", "Ir", "Ir", "Ir", "Ir", "Ir", "Ir", "Ir", "Ir", "Ir", "Ir", "Ir", "Ir", "Ir", "Ir", "Ir", "Ir", "Ir", "Ir", "Ir", "Ir", "Ir", "Ir", "Ir", "Ir", "Ir", "Ir", "Ir", "Ir"], "positions_A": [[-0.849, -16.899, 18.144], [-0.848, -15.456, 18.151], [-2.098, -14.734, 18.143], [-2.098, -13.291, 18.154], [-3.348, -12.571, 18.148], [-3.349, -11.125, 18.156], [-4.599, -10.405, 18.147], [-4.599, -8.961, 18.153], [-5.848, -8.24, 18.146], [-5.848, -6.797, 18.151], [0.401, -14.735, 18.146], [0.4, -13.291, 18.152], [-0.85, -12.57, 18.142], [-0.85, -11.125, 18.145], [-2.1, -10.404, 18.141], [-2.099, -8.961, 18.148], [-3.349, -8.239, 18.142], [-3.348, -6.797, 18.152], [-4.598, -6.076, 18.145], [-4.598, -4.633, 18.155], [2.899, -14.734, 18.144], [2.9, -13.291, 18.149], [1.649, -12.569, 18.14], [1.65, -11.126, 18.144], [0.4, -10.403, 18.134], [0.402, -8.962, 18.143], [-0.848, -8.24, 18.138], [-0.848, -6.798, 18.151], [-2.098, -6.077, 18.147], [-2.098, -4.632, 18.158], [-3.348, -3.911, 18.15], [-3.349, -2.468, 18.156], [4.15, -12.569, 18.14], [4.15, -11.127, 18.148], [2.901, -10.404, 18.14], [2.902, -8.962, 18.152], [1.652, -8.241, 18.142], [1.651, -6.797, 18.154], [0.401, -6.077, 18.147], [0.4, -4.632, 18.158], [-0.85, -3.912, 18.148], [-0.85, -2.468, 18.15], [0.4, -1.747, 18.141], [0.4, -0.304, 18.148], [-2.969, -14.613, 14.513], [-3.436, -11.907, 14.514], [-3.904, -9.203, 14.512], [-4.374, -6.498, 14.512], [-4.844, -3.791, 14.513], [-0.314, -14.072, 14.513], [-0.78, -11.367, 14.514], [-1.249, -8.663, 14.513], [-1.717, -5.954, 14.512], [-2.188, -3.249, 14.51], [2.341, -13.531, 14.514], [1.874, -10.826, 14.515], [1.405, -8.119, 14.513], [0.939, -5.413, 14.512], [0.468, -2.709, 14.51], [-0.002, -0.002, 14.514], [3.437, -11.905, 12.702], [2.968, -9.199, 12.702], [2.499, -6.494, 12.702], [-5.468, -8.117, 12.702], [-5.936, -5.411, 12.702], [-1.406, -15.693, 12.702], [-1.875, -12.987, 12.702], [-2.343, -10.282, 12.702], [-2.812, -7.576, 12.702], [-3.28, -4.87, 12.702], [-3.749, -2.165, 12.702], [0.781, -12.446, 12.702], [0.312, -9.74, 12.702], [-0.156, -7.035, 12.702], [-0.625, -4.329, 12.702], [-1.094, -1.623, 12.702], [2.343, -13.528, 10.754], [1.875, -10.823, 10.754], [1.406, -8.117, 10.754], [0.937, -5.411, 10.754], [0.469, -2.706, 10.754], [0.0, 0.0, 10.754], [-2.968, -14.611, 10.754], [-3.437, -11.905, 10.754], [-3.905, -9.199, 10.754], [-4.374, -6.494, 10.754], [-4.843, -3.788, 10.754], [-0.312, -14.07, 10.754], [-0.781, -11.364, 10.754], [-1.25, -8.658, 10.754], [-1.718, -5.953, 10.754], [-2.187, -3.247, 10.754], [-3.749, -2.165, 8.814], [0.781, -12.446, 8.814], [0.312, -9.74, 8.814], [-0.156, -7.035, 8.814], [-0.625, -4.329, 8.814], [-1.094, -1.623, 8.814], [3.437, -11.905, 8.814], [2.968, -9.199, 8.814], [2.499, -6.494, 8.814], [-5.468, -8.117, 8.814], [-5.936, -5.411, 8.814], [-1.406, -15.693, 8.814], [-1.875, -12.987, 8.814], [-2.343, -10.282, 8.814], [-2.812, -7.576, 8.814], [-3.28, -4.87, 8.814], [-4.843, -3.788, 7.0], [-0.312, -14.07, 7.0], [-0.781, -11.364, 7.0], [-1.25, -8.658, 7.0], [-1.718, -5.953, 7.0], [-2.187, -3.247, 7.0], [2.343, -13.528, 7.0], [1.875, -10.823, 7.0], [1.406, -8.117, 7.0], [0.937, -5.411, 7.0], [0.469, -2.706, 7.0], [0.0, 0.0, 7.0], [-2.968, -14.611, 7.0], [-3.437, -11.905, 7.0], [-3.905, -9.199, 7.0], [-4.374, -6.494, 7.0]]}, "structure_after_dft": {"cell_A": [[-7.498, -4.329, 0.0], [4.999, -12.987, 0.0], [0.0, 0.0, 25.158]], "symbols": ["B", "N", "B", "N", "B", "N", "B", "N", "B", "N", "B", "N", "B", "N", "B", "N", "B", "N", "B", "N", "B", "N", "B", "N", "B", "N", "B", "N", "B", "N", "B", "N", "B", "N", "B", "N", "B", "N", "B", "N", "B", "N", "B", "N", "Ir", "Ir", "Ir", "Ir", "Ir", "Ir", "Ir", "Ir", "Ir", "Ir", "Ir", "Ir", "Ir", "Ir", "Ir", "Ir", "Ir", "Ir", "Ir", "Ir", "Ir", "Ir", "Ir", "Ir", "Ir", "Ir", "Ir", "Ir", "Ir", "Ir", "Ir", "Ir", "Ir", "Ir", "Ir", "Ir", "Ir", "Ir", "Ir", "Ir", "Ir", "Ir", "Ir", "Ir", "Ir", "Ir", "Ir", "Ir", "Ir", "Ir", "Ir", "Ir", "Ir", "Ir", "Ir", "Ir", "Ir", "Ir", "Ir", "Ir", "Ir", "Ir", "Ir", "Ir", "Ir", "Ir", "Ir", "Ir", "Ir", "Ir", "Ir", "Ir", "Ir", "Ir", "Ir", "Ir", "Ir", "Ir", "Ir", "Ir"], "positions_A": [[-0.847, -16.896, 17.911], [-0.847, -15.455, 17.956], [-2.095, -14.733, 17.934], [-2.097, -13.291, 17.954], [-3.347, -12.572, 17.932], [-3.347, -11.127, 17.918], [-4.598, -10.406, 17.925], [-4.596, -8.962, 17.922], [-5.847, -8.241, 17.926], [-5.847, -6.798, 17.922], [0.403, -14.736, 17.943], [0.402, -13.291, 17.92], [-0.849, -12.572, 17.902], [-0.848, -11.127, 17.864], [-2.099, -10.404, 17.885], [-2.097, -8.962, 17.904], [-3.347, -8.239, 17.907], [-3.347, -6.797, 17.928], [-4.597, -6.076, 17.91], [-4.597, -4.632, 17.927], [2.901, -14.737, 17.922], [2.9, -13.292, 17.882], [1.65, -12.571, 17.872], [1.652, -11.126, 17.86], [0.402, -10.402, 17.869], [0.403, -8.962, 17.922], [-0.846, -8.239, 17.913], [-0.847, -6.797, 17.952], [-2.097, -6.076, 17.934], [-2.097, -4.632, 17.96], [-3.346, -3.91, 17.945], [-3.347, -2.468, 17.966], [4.15, -12.568, 17.876], [4.152, -11.126, 17.91], [2.904, -10.402, 17.896], [2.902, -8.962, 17.952], [1.654, -8.24, 17.932], [1.652, -6.797, 17.956], [0.402, -6.076, 17.945], [0.403, -4.633, 17.954], [-0.847, -3.912, 17.949], [-0.848, -2.468, 17.943], [0.401, -1.748, 17.902], [0.401, -0.303, 17.885], [-2.968, -14.61, 14.606], [-3.436, -11.907, 14.607], [-3.908, -9.199, 14.605], [-4.373, -6.493, 14.604], [-4.842, -3.787, 14.606], [-0.311, -14.07, 14.605], [-0.782, -11.364, 14.613], [-1.25, -8.657, 14.605], [-1.718, -5.953, 14.604], [-2.188, -3.246, 14.603], [2.344, -13.528, 14.608], [1.874, -10.821, 14.612], [1.407, -8.118, 14.604], [0.936, -5.413, 14.604], [0.468, -2.705, 14.603], [0.001, 0.002, 14.609], [3.437, -11.905, 12.81], [2.968, -9.199, 12.81], [2.499, -6.494, 12.81], [-5.468, -8.117, 12.81], [-5.936, -5.411, 12.81], [-1.406, -15.693, 12.81], [-1.875, -12.987, 12.81], [-2.343, -10.282, 12.81], [-2.812, -7.576, 12.81], [-3.28, -4.87, 12.81], [-3.749, -2.165, 12.81], [0.781, -12.446, 12.81], [0.312, -9.74, 12.81], [-0.156, -7.035, 12.81], [-0.625, -4.329, 12.81], [-1.094, -1.623, 12.81], [2.343, -13.528, 10.88], [1.875, -10.823, 10.88], [1.406, -8.117, 10.88], [0.937, -5.411, 10.88], [0.469, -2.706, 10.88], [0.0, 0.0, 10.88], [-2.968, -14.611, 10.88], [-3.437, -11.905, 10.88], [-3.905, -9.199, 10.88], [-4.374, -6.494, 10.88], [-4.843, -3.788, 10.88], [-0.312, -14.07, 10.88], [-0.781, -11.364, 10.88], [-1.25, -8.658, 10.88], [-1.718, -5.953, 10.88], [-2.187, -3.247, 10.88], [-3.749, -2.165, 8.944], [0.781, -12.446, 8.944], [0.312, -9.74, 8.944], [-0.156, -7.035, 8.944], [-0.625, -4.329, 8.944], [-1.094, -1.623, 8.944], [3.437, -11.905, 8.944], [2.968, -9.199, 8.944], [2.499, -6.494, 8.944], [-5.468, -8.117, 8.944], [-5.936, -5.411, 8.944], [-1.406, -15.693, 8.944], [-1.875, -12.987, 8.944], [-2.343, -10.282, 8.944], [-2.812, -7.576, 8.944], [-3.28, -4.87, 8.944], [-4.843, -3.788, 7.151], [-0.312, -14.07, 7.151], [-0.781, -11.364, 7.151], [-1.25, -8.658, 7.151], [-1.718, -5.953, 7.151], [-2.187, -3.247, 7.151], [2.343, -13.528, 7.151], [1.875, -10.823, 7.151], [1.406, -8.117, 7.151], [0.937, -5.411, 7.151], [0.469, -2.706, 7.151], [0.0, 0.0, 7.151], [-2.968, -14.611, 7.151], [-3.437, -11.905, 7.151], [-3.905, -9.199, 7.151], [-4.374, -6.494, 7.151]]}}, {"contact_thickness": "6 planes", "contact_strains": [0.0226, -0.0099], "area_A2": 119.02, "weight": 0.5, "values": {"electron_barrier_eV": 3.693, "hole_barrier_eV": 1.928, "work_function_of_slab_underside_eV": 5.738, "vacuum_level_change_on_adding_sheet_eV": -0.963, "rigid_work_of_separation_J_per_m2": 0.487, "spacing_between_outer_planes_A": 3.309}, "largest_force_eV_per_A": 0.013, "structure_from_learned_potential": {"cell_A": [[-7.498, -4.329, 0.0], [4.999, -12.987, 0.0], [0.0, 0.0, 27.078]], "symbols": ["B", "N", "B", "N", "B", "N", "B", "N", "B", "N", "B", "N", "B", "N", "B", "N", "B", "N", "B", "N", "B", "N", "B", "N", "B", "N", "B", "N", "B", "N", "B", "N", "B", "N", "B", "N", "B", "N", "B", "N", "B", "N", "B", "N", "Ir", "Ir", "Ir", "Ir", "Ir", "Ir", "Ir", "Ir", "Ir", "Ir", "Ir", "Ir", "Ir", "Ir", "Ir", "Ir", "Ir", "Ir", "Ir", "Ir", "Ir", "Ir", "Ir", "Ir", "Ir", "Ir", "Ir", "Ir", "Ir", "Ir", "Ir", "Ir", "Ir", "Ir", "Ir", "Ir", "Ir", "Ir", "Ir", "Ir", "Ir", "Ir", "Ir", "Ir", "Ir", "Ir", "Ir", "Ir", "Ir", "Ir", "Ir", "Ir", "Ir", "Ir", "Ir", "Ir", "Ir", "Ir", "Ir", "Ir", "Ir", "Ir", "Ir", "Ir", "Ir", "Ir", "Ir", "Ir", "Ir", "Ir", "Ir", "Ir", "Ir", "Ir", "Ir", "Ir", "Ir", "Ir", "Ir", "Ir", "Ir", "Ir", "Ir", "Ir", "Ir", "Ir", "Ir", "Ir", "Ir", "Ir", "Ir", "Ir", "Ir", "Ir", "Ir", "Ir"], "positions_A": [[-0.847, -16.901, 20.064], [-0.846, -15.458, 20.071], [-2.096, -14.736, 20.062], [-2.096, -13.293, 20.072], [-3.346, -12.573, 20.067], [-3.347, -11.127, 20.077], [-4.597, -10.407, 20.067], [-4.597, -8.963, 20.072], [-5.846, -8.242, 20.065], [-5.846, -6.799, 20.07], [0.403, -14.737, 20.065], [0.402, -13.293, 20.071], [-0.848, -12.572, 20.062], [-0.848, -11.127, 20.064], [-2.098, -10.406, 20.06], [-2.097, -8.963, 20.067], [-3.347, -8.241, 20.061], [-3.346, -6.799, 20.071], [-4.596, -6.078, 20.064], [-4.596, -4.635, 20.075], [2.901, -14.736, 20.064], [2.902, -13.292, 20.069], [1.652, -12.571, 20.059], [1.652, -11.128, 20.063], [0.402, -10.405, 20.052], [0.404, -8.964, 20.062], [-0.846, -8.242, 20.056], [-0.846, -6.799, 20.07], [-2.096, -6.079, 20.066], [-2.096, -4.635, 20.078], [-3.346, -3.913, 20.069], [-3.346, -2.47, 20.075], [4.152, -12.571, 20.059], [4.152, -11.128, 20.067], [2.903, -10.406, 20.059], [2.904, -8.964, 20.071], [1.655, -8.243, 20.061], [1.653, -6.799, 20.074], [0.403, -6.078, 20.066], [0.403, -4.634, 20.078], [-0.847, -3.913, 20.068], [-0.848, -2.47, 20.069], [0.402, -1.749, 20.061], [0.402, -0.306, 20.068], [-2.969, -14.613, 16.436], [-3.437, -11.907, 16.437], [-3.904, -9.203, 16.435], [-4.374, -6.498, 16.434], [-4.844, -3.791, 16.435], [-0.314, -14.072, 16.435], [-0.781, -11.367, 16.437], [-1.249, -8.663, 16.435], [-1.717, -5.954, 16.434], [-2.188, -3.249, 16.433], [2.341, -13.531, 16.436], [1.874, -10.826, 16.437], [1.405, -8.119, 16.436], [0.938, -5.413, 16.434], [0.468, -2.709, 16.433], [-0.002, -0.002, 16.436], [3.437, -11.905, 14.622], [2.968, -9.199, 14.622], [2.499, -6.494, 14.622], [-5.468, -8.117, 14.622], [-5.936, -5.411, 14.622], [-1.406, -15.693, 14.622], [-1.875, -12.987, 14.622], [-2.343, -10.282, 14.622], [-2.812, -7.576, 14.622], [-3.28, -4.87, 14.622], [-3.749, -2.165, 14.622], [0.781, -12.446, 14.622], [0.312, -9.74, 14.622], [-0.156, -7.035, 14.622], [-0.625, -4.329, 14.622], [-1.094, -1.623, 14.622], [2.343, -13.528, 12.69], [1.875, -10.823, 12.69], [1.406, -8.117, 12.69], [0.937, -5.411, 12.69], [0.469, -2.706, 12.69], [0.0, 0.0, 12.69], [-2.968, -14.611, 12.69], [-3.437, -11.905, 12.69], [-3.905, -9.199, 12.69], [-4.374, -6.494, 12.69], [-4.843, -3.788, 12.69], [-0.312, -14.07, 12.69], [-0.781, -11.364, 12.69], [-1.25, -8.658, 12.69], [-1.718, -5.953, 12.69], [-2.187, -3.247, 12.69], [-3.749, -2.165, 10.745], [0.781, -12.446, 10.745], [0.312, -9.74, 10.745], [-0.156, -7.035, 10.745], [-0.625, -4.329, 10.745], [-1.094, -1.623, 10.745], [3.437, -11.905, 10.745], [2.968, -9.199, 10.745], [2.499, -6.494, 10.745], [-5.468, -8.117, 10.745], [-5.936, -5.411, 10.745], [-1.406, -15.693, 10.745], [-1.875, -12.987, 10.745], [-2.343, -10.282, 10.745], [-2.812, -7.576, 10.745], [-3.28, -4.87, 10.745], [-4.843, -3.788, 8.816], [-0.312, -14.07, 8.816], [-0.781, -11.364, 8.816], [-1.25, -8.658, 8.816], [-1.718, -5.953, 8.816], [-2.187, -3.247, 8.816], [2.343, -13.528, 8.816], [1.875, -10.823, 8.816], [1.406, -8.117, 8.816], [0.937, -5.411, 8.816], [0.469, -2.706, 8.816], [0.0, 0.0, 8.816], [-2.968, -14.611, 8.816], [-3.437, -11.905, 8.816], [-3.905, -9.199, 8.816], [-4.374, -6.494, 8.816], [-5.936, -5.411, 7.0], [-1.406, -15.693, 7.0], [-1.875, -12.987, 7.0], [-2.343, -10.282, 7.0], [-2.812, -7.576, 7.0], [-3.28, -4.87, 7.0], [-3.749, -2.165, 7.0], [0.781, -12.446, 7.0], [0.312, -9.74, 7.0], [-0.156, -7.035, 7.0], [-0.625, -4.329, 7.0], [-1.094, -1.623, 7.0], [3.437, -11.905, 7.0], [2.968, -9.199, 7.0], [2.499, -6.494, 7.0], [-5.468, -8.117, 7.0]]}, "structure_after_dft": {"cell_A": [[-7.498, -4.329, 0.0], [4.999, -12.987, 0.0], [0.0, 0.0, 27.078]], "symbols": ["B", "N", "B", "N", "B", "N", "B", "N", "B", "N", "B", "N", "B", "N", "B", "N", "B", "N", "B", "N", "B", "N", "B", "N", "B", "N", "B", "N", "B", "N", "B", "N", "B", "N", "B", "N", "B", "N", "B", "N", "B", "N", "B", "N", "Ir", "Ir", "Ir", "Ir", "Ir", "Ir", "Ir", "Ir", "Ir", "Ir", "Ir", "Ir", "Ir", "Ir", "Ir", "Ir", "Ir", "Ir", "Ir", "Ir", "Ir", "Ir", "Ir", "Ir", "Ir", "Ir", "Ir", "Ir", "Ir", "Ir", "Ir", "Ir", "Ir", "Ir", "Ir", "Ir", "Ir", "Ir", "Ir", "Ir", "Ir", "Ir", "Ir", "Ir", "Ir", "Ir", "Ir", "Ir", "Ir", "Ir", "Ir", "Ir", "Ir", "Ir", "Ir", "Ir", "Ir", "Ir", "Ir", "Ir", "Ir", "Ir", "Ir", "Ir", "Ir", "Ir", "Ir", "Ir", "Ir", "Ir", "Ir", "Ir", "Ir", "Ir", "Ir", "Ir", "Ir", "Ir", "Ir", "Ir", "Ir", "Ir", "Ir", "Ir", "Ir", "Ir", "Ir", "Ir", "Ir", "Ir", "Ir", "Ir", "Ir", "Ir", "Ir", "Ir"], "positions_A": [[-0.845, -16.898, 19.813], [-0.845, -15.457, 19.859], [-2.093, -14.735, 19.835], [-2.094, -13.293, 19.855], [-3.344, -12.573, 19.833], [-3.344, -11.128, 19.817], [-4.596, -10.408, 19.825], [-4.594, -8.964, 19.822], [-5.844, -8.242, 19.827], [-5.845, -6.799, 19.824], [0.405, -14.737, 19.844], [0.404, -13.293, 19.819], [-0.847, -12.574, 19.8], [-0.845, -11.128, 19.76], [-2.096, -10.406, 19.783], [-2.094, -8.964, 19.804], [-3.344, -8.241, 19.808], [-3.345, -6.799, 19.831], [-4.595, -6.077, 19.812], [-4.594, -4.633, 19.83], [2.903, -14.738, 19.822], [2.902, -13.293, 19.781], [1.652, -12.572, 19.771], [1.655, -11.127, 19.758], [0.405, -10.403, 19.768], [0.405, -8.964, 19.823], [-0.844, -8.24, 19.815], [-0.845, -6.799, 19.855], [-2.094, -6.077, 19.837], [-2.094, -4.634, 19.863], [-3.344, -3.912, 19.848], [-3.344, -2.47, 19.868], [4.153, -12.569, 19.776], [4.154, -11.127, 19.81], [2.906, -10.403, 19.797], [2.904, -8.964, 19.854], [1.656, -8.242, 19.834], [1.655, -6.799, 19.858], [0.405, -6.078, 19.848], [0.405, -4.634, 19.855], [-0.845, -3.913, 19.851], [-0.846, -2.47, 19.845], [0.403, -1.75, 19.804], [0.404, -0.304, 19.786], [-2.968, -14.61, 16.513], [-3.436, -11.907, 16.514], [-3.908, -9.199, 16.512], [-4.373, -6.493, 16.51], [-4.843, -3.787, 16.512], [-0.312, -14.07, 16.511], [-0.782, -11.364, 16.52], [-1.25, -8.657, 16.511], [-1.717, -5.954, 16.51], [-2.188, -3.246, 16.509], [2.344, -13.528, 16.515], [1.874, -10.822, 16.518], [1.408, -8.118, 16.511], [0.936, -5.412, 16.511], [0.468, -2.705, 16.509], [0.001, 0.001, 16.516], [3.437, -11.905, 14.708], [2.968, -9.199, 14.708], [2.499, -6.494, 14.708], [-5.468, -8.117, 14.708], [-5.936, -5.411, 14.708], [-1.406, -15.693, 14.708], [-1.875, -12.987, 14.708], [-2.343, -10.282, 14.708], [-2.812, -7.576, 14.708], [-3.28, -4.87, 14.708], [-3.749, -2.165, 14.708], [0.781, -12.446, 14.708], [0.312, -9.74, 14.708], [-0.156, -7.035, 14.708], [-0.625, -4.329, 14.708], [-1.094, -1.623, 14.708], [2.343, -13.528, 12.787], [1.875, -10.823, 12.787], [1.406, -8.117, 12.787], [0.937, -5.411, 12.787], [0.469, -2.706, 12.787], [0.0, 0.0, 12.787], [-2.968, -14.611, 12.787], [-3.437, -11.905, 12.787], [-3.905, -9.199, 12.787], [-4.374, -6.494, 12.787], [-4.843, -3.788, 12.787], [-0.312, -14.07, 12.787], [-0.781, -11.364, 12.787], [-1.25, -8.658, 12.787], [-1.718, -5.953, 12.787], [-2.187, -3.247, 12.787], [-3.749, -2.165, 10.872], [0.781, -12.446, 10.872], [0.312, -9.74, 10.872], [-0.156, -7.035, 10.872], [-0.625, -4.329, 10.872], [-1.094, -1.623, 10.872], [3.437, -11.905, 10.872], [2.968, -9.199, 10.872], [2.499, -6.494, 10.872], [-5.468, -8.117, 10.872], [-5.936, -5.411, 10.872], [-1.406, -15.693, 10.872], [-1.875, -12.987, 10.872], [-2.343, -10.282, 10.872], [-2.812, -7.576, 10.872], [-3.28, -4.87, 10.872], [-4.843, -3.788, 8.948], [-0.312, -14.07, 8.948], [-0.781, -11.364, 8.948], [-1.25, -8.658, 8.948], [-1.718, -5.953, 8.948], [-2.187, -3.247, 8.948], [2.343, -13.528, 8.948], [1.875, -10.823, 8.948], [1.406, -8.117, 8.948], [0.937, -5.411, 8.948], [0.469, -2.706, 8.948], [0.0, 0.0, 8.948], [-2.968, -14.611, 8.948], [-3.437, -11.905, 8.948], [-3.905, -9.199, 8.948], [-4.374, -6.494, 8.948], [-5.936, -5.411, 7.146], [-1.406, -15.693, 7.146], [-1.875, -12.987, 7.146], [-2.343, -10.282, 7.146], [-2.812, -7.576, 7.146], [-3.28, -4.87, 7.146], [-3.749, -2.165, 7.146], [0.781, -12.446, 7.146], [0.312, -9.74, 7.146], [-0.156, -7.035, 7.146], [-0.625, -4.329, 7.146], [-1.094, -1.623, 7.146], [3.437, -11.905, 7.146], [2.968, -9.199, 7.146], [2.499, -6.494, 7.146], [-5.468, -8.117, 7.146]]}}], "notes_on_the_results": {"notes": ["in the first cell, a second start, pressed to 2.2 Å from the contact, found no lower minimum close to it", "in the second cell, a second start, pressed to 2.2 Å from the contact, found no lower minimum close to it"]}, "run_times": ["starting structure from the learned potential PET-MAD, 2 runs (124 to 140 atoms): 71 to 83 s each on 16 vCPUs (AMD EPYC).", "r²SCAN+rVV10 relaxation in our DFT code, 6 runs (124 to 140 atoms): 335 to 3,236 s each on 60 vCPUs (AMD EPYC, Intel Xeon).", "r²SCAN+rVV10 single point in our DFT code, 2 runs (124 to 140 atoms): 114 to 249 s each on 60 vCPUs (AMD EPYC).", "r²SCAN+rVV10 single points on the whole and its two parts in our DFT code, 2 runs (124 to 140 atoms): 129 to 160 s each on 60 vCPUs (AMD EPYC)."]}